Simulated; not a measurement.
{"formula": "Ba2NbVO6", "space_group": "I4/mmm", "property": "phonon spectrum", "method": {"name": "harmonic phonons by finite displacements in r²SCAN+U", "program": "The DFT code for the forces and phonopy 4.13 for the interpolation, with our own scripts for the force constants and sums", "known_error": "In our tests of r²SCAN on magnetic insulators, mostly with a U, the highest optical frequency at Γ, without any longitudinal shift, was typically 1% from the measured one and at worst 35% (17 crystals), and the entropy, which lacks the spins' part, up to 22% too low (4)."}, "notes": ["The force constants are from frozen waves at 4 distinct wavevectors, on a superlattice that is at least 11 Å across.", "The LO–TO splitting is from Born charges and ε∞ found by perturbation theory with PBEsol+U, on the crystal as relaxed in PBEsol+U, with a U of 2.4 eV on V, so the longitudinal modes and the highest frequency are less sure than the rest.", "The sums over the modes are given whether or not the crystal survives to each temperature, and leave out anharmonicity, thermal expansion and the spins' part.", "An instability between the calculated wavevectors could be missed, as could a weak one to a uniform strain.", "The Debye temperature is that of a Debye spectrum with the same mean frequency, and can lie far from the usual one, which rests on the sound waves.", "The dispersion's lines are in the reciprocal axes of the conventional cell, and run from Γ up to the wave that doubles the primitive cell. A point with * is interpolated, which is least sure for the lowest branches, and can make a real mode imaginary. At ζ = 0 the longitudinal modes have their shift for that direction.", "Wavevectors q are in the reciprocal axes of the conventional cell.", "The remaining notes are on the crystal's structure and ground state.", "In our tests on oxides, the gap in r²SCAN with a U missed measured ones by 0.5 eV on average, and was about as often too wide as too narrow.", "r²SCAN+U can choose the wrong magnetic order, or give one to a crystal that really has none."], "caution": "Some of these results are doubtful; see the notes after them.", "structure": {"cell": {"a": 5.687, "c": 8.216}, "sites": [["Ba", "4d", 0, 0.5, 0.25], ["Nb", "2a", 0, 0, 0], ["V", "2b", 0, 0, 0.5], ["O", "4e", 0, 0, 0.2429], ["O", "8h", 0.2498, 0.2498, 0]], "relaxed_in": "r²SCAN+U (U = 1 eV on V)", "starting_structure": "a calculated one from the Materials Project"}, "values": {"has_imaginary_modes": false, "highest_frequency_cm-1": 759, "optical_frequencies_at_gamma_cm-1": [125, 125, 126, 152, 152, 157, 158, 167, 167, 216, 216, 305, 305, 311, 317, 336, 345, 345, 412, 412, 424, 482, 497, 497, 503, 547, 759], "frequencies_at_zone_boundary_cm-1": {"q = (1/2, 0, 1/2)": [53, 89, 102, 106, 108, 118, 189, 191, 207, 210, 228, 233, 244, 276, 291, 302, 317, 333, 346, 367, 389, 398, 447, 465, 473, 507, 511, 534, 706, 736], "q = (0, 0, 1)": [95, 95, 102, 102, 104, 153, 161, 161, 175, 206, 217, 217, 237, 272, 272, 286, 286, 335, 360, 360, 406, 406, 444, 461, 483, 483, 487, 519, 663, 753], "q = (1/2, 1/2, 0)": [97, 100, 100, 100, 102, 148, 151, 167, 172, 190, 252, 253, 262, 289, 304, 316, 320, 334, 347, 357, 399, 400, 438, 446, 467, 487, 497, 545, 690, 729]}, "dispersion_cm-1": {"(ζ, 0, 0)": {"ζ = 0": [0, 0, 0, 125, 125, 126, 152, 157, 157, 158, 167, 167, 216, 286, 305, 311, 317, 336, 345, 345, 412, 412, 424, 435, 482, 497, 503, 547, 656, 759], "ζ = 1/2*": [65, 88, 99, 99, 111, 125, 181, 193, 212, 212, 217, 225, 253, 278, 286, 310, 319, 341, 346, 355, 391, 397, 447, 463, 473, 504, 511, 534, 711, 741], "ζ = 1": [95, 95, 102, 102, 104, 153, 161, 161, 175, 206, 217, 217, 237, 272, 272, 286, 286, 335, 360, 360, 406, 406, 444, 461, 483, 483, 487, 519, 663, 753]}, "(ζ, ζ, 0)": {"ζ = 0": [0, 0, 0, 125, 125, 126, 152, 157, 157, 158, 167, 167, 216, 286, 305, 311, 317, 336, 345, 345, 412, 412, 424, 435, 482, 497, 503, 547, 656, 759], "ζ = 1/4*": [71, 74, 110, 112, 113, 114, 158, 165, 178, 200, 211, 213, 264, 271, 303, 304, 314, 326, 340, 345, 412, 419, 429, 456, 477, 491, 500, 549, 689, 750], "ζ = 1/2": [97, 100, 100, 100, 102, 148, 151, 167, 172, 190, 252, 253, 262, 289, 304, 316, 320, 334, 347, 357, 399, 400, 438, 446, 467, 487, 497, 545, 690, 729]}, "(0, 0, ζ)": {"ζ = 0": [0, 0, 0, 125, 125, 126, 152, 152, 157, 167, 167, 174, 216, 216, 305, 305, 311, 319, 345, 345, 412, 412, 424, 439, 482, 497, 497, 547, 635, 759], "ζ = 1/2*": [61, 61, 110, 115, 119, 119, 154, 154, 166, 191, 204, 204, 231, 231, 272, 303, 303, 323, 345, 345, 414, 414, 443, 454, 484, 490, 490, 525, 653, 754], "ζ = 1": [95, 95, 102, 102, 104, 153, 161, 161, 175, 206, 217, 217, 237, 272, 272, 286, 286, 335, 360, 360, 406, 406, 444, 461, 483, 483, 487, 519, 663, 753]}}, "density_of_states": {"bin_width_cm-1": 40, "percent_of_modes": [0, 3, 14, 3, 10, 9, 8, 9, 10, 5, 3, 9, 7, 3, 0, 0, 1, 2, 3]}, "mean_frequency_cm-1": 313, "mean_frequency_by_element_cm-1": {"Ba": 112, "Nb": 253, "V": 280, "O": 396}, "debye_temperature_of_the_mean_frequency_K": 601, "widest_gap_cm-1": 86, "branch_groups": [{"branches": 28, "range_cm-1": [0, 549], "kinetic_energy_percent": {"O": 57, "Ba": 21, "V": 11, "Nb": 11}}, {"branches": 1, "range_cm-1": [635, 711], "kinetic_energy_percent": {"O": 93}}, {"branches": 1, "range_cm-1": [724, 759], "kinetic_energy_percent": {"O": 99}}], "zero_point_energy_meV_per_atom": 58.3, "vibrational_free_energy_meV_per_atom": {"50 K": 58, "100 K": 56, "200 K": 46, "298 K": 28, "600 K": -67, "1000 K": -248}, "vibrational_entropy_J_per_K_mol_atoms": {"50 K": 1.4, "100 K": 5.5, "200 K": 14.3, "298 K": 21.7, "600 K": 37.1, "1000 K": 49.4}, "isochoric_heat_capacity_J_per_K_mol_atoms": {"50 K": 3.3, "100 K": 8.9, "200 K": 16.6, "298 K": 20.2, "600 K": 23.5, "1000 K": 24.4}, "isochoric_specific_heat_at_298_K_J_per_g_K": 0.392, "mean_on_site_force_constant_N_per_m": {"Ba": 119, "Nb": 433, "V": 263, "O": 170}, "rms_displacement_along_one_axis_at_298_K_Å": {"Ba": 0.076, "Nb": 0.055, "V": 0.058, "O": 0.077}, "rms_displacement_along_one_axis_at_0_K_Å": {"Ba": 0.035, "Nb": 0.03, "V": 0.037, "O": 0.056}, "rms_displacement_by_axis_at_298_K_Å": {"Ba": {"c": 0.073, "perpendicular to c": 0.077}, "Nb": {"c": 0.053, "perpendicular to c": 0.056}, "V": {"c": 0.057, "perpendicular to c": 0.059}, "O": {"c": 0.077, "perpendicular to c": 0.077}}}, "ground_state": {"method": "r²SCAN+U", "program": "dft", "energy_above_hull_meV_per_atom": 0, "magnetic_order": "antiferromagnetic"}, "notes_on_the_results": {"notes": ["The optical frequencies at Γ are without the shift of the longitudinal modes, which takes none above the highest.", "The zone's boundary is listed only where a wave doubles the cell. The softest mode there has 87% of its kinetic energy on Ba and 10% on Nb, and moves the atoms mostly perpendicular to c. Ba moves furthest.", "The forces are those of its calculated antiferromagnetic order at 0 K.", "Its d or f orbitals are ordered, and how its modes split depends on which of their states the search found.", "The remaining notes are on the crystal's structure and ground state.", "The lowest calculated mixture of competing phases rests on the fitted energy of V, with which that metal's compounds are usually off by 0.1 eV for each of its atoms, and seldom by over 0.3. Alloys and other metal-rich compounds of V are left out in r²SCAN+U, and one of them might lower the mixture."]}, "run_times": {"this_property": ["r²SCAN+U single point, 30 runs (spin-polarised): from 16 s (20 atoms, 256 k-points) to 4.2 min (40 atoms, 128 k-points) on 16 vCPUs (AMD EPYC), summing to 70 min.", "PBEsol+U single point, 6 runs (20 atoms, spin-polarised): from 7 s (36 k-points, light settings) to 26 s (256 k-points) on 4 vCPUs (AMD EPYC), summing to 83 s.", "PBEsol+U search for the lowest filling of the orbitals, 2 runs (20 atoms, spin-polarised, light settings): 5 s (18 k-points) and 35 s (8 k-points) on 4 vCPUs (AMD EPYC).", "PBEsol+U relaxation (20 atoms, 64 k-points, spin-polarised, 6 steps): 14 s on 16 vCPUs (AMD EPYC).", "PBEsol+U single point with band energies, 2 runs (20 atoms, 150 k-points, spin-polarised): 11 s (bands at 23 k-points) and 19 s (bands at 79 k-points) on 16 vCPUs (AMD EPYC).", "PBEsol+U single point with band energies (20 atoms, 150 k-points, bands at 13 k-points, spin-polarised): 20 s on 4 vCPUs (AMD EPYC).", "PBEsol+U DFPT permittivity and Born charges with their ground state (20 atoms, 150 k-points, further k-points of its own for the field's response, spin-polarised): 82 s on 16 vCPUs (AMD EPYC).", "phonopy, phonon spectrum and thermal properties from given force constants (10 atoms): 2 s on 4 vCPUs (AMD EPYC).", "phonopy, phonon density of states from given force constants (10 atoms): 2 s on 4 vCPUs (AMD EPYC).", "phonopy, phonon dispersion from given force constants (10 atoms): 1 s on 4 vCPUs (AMD EPYC).", "Together these used 19 vCPU-hours."]}}